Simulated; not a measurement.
{"formula": "Ca2IrC2", "space_group": "P-3m1", "property": "relaxed structure and formation energy", "method": {"name": "r²SCAN", "program": "our DFT code", "known_error": "On alloys and other crystals with few anions or none in our tests, it missed measured formation enthalpies by 0.05 eV per atom and volumes by 1.5% on average. Its competing phases and elements may have used any of our builds. Put on one zero, their energies agreed within 0.13 meV per atom in nine of ten, but about one magnetic run in fifty ended in another state."}, "notes": ["A learned potential took the relaxation's first steps, and DFT finished it. No distortion of lower symmetry was looked for, except any that an order of spins or orbitals brings, so the crystal may be unstable against one.", "The values with spin–orbit coupling rest on a further run, with no atom moved. All the others leave it out. In our tests on six compounds, our DFT code and VASP differed by 0.01 eV per atom on average in the coupling's effect on the formation energy.", "The hull is built from a list of measured and predicted phases of these elements, in the same method. Most of those were relaxed by a learned potential and then loosely by DFT, which in a few left the potential's cell as it was.", "In our tests the cohesive energies of 22 transition metals missed by 0.4 eV per atom on average, and a compound carries its elements' errors in proportion.", "The states at the Fermi level are averaged over about 0.1 eV.", "The formation energy is relative to fcc Ca, fcc Ir and graphite."], "structure": {"cell": {"a": 4.49, "c": 5.282}, "sites": [["Ca", "2d", "1/3", "2/3", 0.2484], ["Ir", "1a", 0, 0, 0], ["C", "2c", 0, 0, 0.3759]], "relaxed_in": "r²SCAN", "before_relaxation": {"source": "a guess, made by putting other elements into another crystal's structure, and relaxing or resizing it with learned potentials", "space_group": "C2/c", "cell": {"a": 13.02, "b": 4.537, "c": 7.788, "beta": 125.99}, "sites": [["Ca", "8f", 0.1274, 0.2452, 0.2099], ["Ir", "4e", 0, 0.7436, 0.25], ["C", "8f", 0.1877, 0.2536, 0.9367]]}}, "values": {"formation_energy_eV_per_atom": -0.371, "energy_above_hull_meV_per_atom": 0, "cohesive_energy_eV_per_atom": 5.67, "band_gap_eV": 0.0, "states_at_fermi_level_per_eV_per_atom": 0.43, "unenhanced_sommerfeld_coefficient_mJ_per_K2_per_mol_of_atoms": 1.02, "density_g_per_cm3": 5.34, "volume_Å3_per_atom": 18.45, "magnetic_order": "none", "formation_energy_with_spin_orbit_eV_per_atom": -0.356, "band_gap_with_spin_orbit_eV": 0.0, "states_at_fermi_level_with_spin_orbit_per_eV_per_atom": 0.43, "dimensions_of_bonding": 3, "is_polar": false, "nearest_neighbours_Å": {"C–C": 1.31, "Ir–C": 1.99, "Ca–C": 2.68}, "neighbours": {"Ca": "3 C at 2.68 Å [CaC₃, with angles of 114°; 3 more C at 3.26 Å]", "Ir": "2 C at 1.99 Å (180° apart)", "C": "1 C at 1.31 Å, 1 Ir at 1.99 Å (C–C–Ir 180°) and 3 Ca at 2.68 Å"}, "shortest_distances_of_other_pairs_Å": {"Ca–Ir": 2.91, "Ca–Ca": 3.69}, "lowest_mixture_of_other_formulas": [{"formula": "Ca2C3", "space_group": "C2/m", "share_of_atoms": 0.625, "formation_energy_eV_per_atom": -0.28, "structure_is_from": "our own calculations"}, {"formula": "CaIr2", "space_group": "P6_3/mmc", "share_of_atoms": 0.225, "formation_energy_eV_per_atom": -0.545, "structure_is_by_analogy": true}, {"formula": "Ca3Ir2C", "space_group": "C2/c", "share_of_atoms": 0.15, "formation_energy_eV_per_atom": -0.41, "structure_is_from": "Alexandria"}], "energy_above_that_mixture_meV_per_atom": -12}, "notes_on_the_results": {"notes": ["The crystal's relaxation began in space group C2/c with 10 atoms in the primitive cell, and ended within 0.03 Å of the higher symmetry of space group P-3m1.", "Through its 3 C, Ca shares corners with 6 Ca (Ca–C–Ca 114°). That count leaves out Ir.", "No other structure of this formula was found to lie lower.", "No moments survive from a start with parallel spins."]}, "run_times": {"relaxation_and_ground_state": ["The learned potential PET-MAD, first guess at the structure, which DFT may not use (10 atoms): 13 s on 4 vCPUs (AMD EPYC).", "Our DFT code, r²SCAN single point, 6 runs: from 5 s (5 atoms, 448 k-points, light settings) to 12 s (5 atoms, 1,152 k-points) on 4 vCPUs (AMD EPYC), summing to 57 s.", "Our DFT code, r²SCAN single point, 7 runs (spin-polarised, light settings): from 7 s (10 atoms, 192 k-points) to 13 s (20 atoms, 96 k-points) on 16 vCPUs (AMD EPYC), summing to 71 s.", "Our DFT code, r²SCAN relaxation, 3 runs: from 8 s (5 atoms, 1,152 k-points, 5 steps) to 19 s (10 atoms, 540 k-points, 4 steps) on 16 vCPUs (AMD EPYC), summing to 42 s.", "Our DFT code, r²SCAN relaxation (5 atoms, 525 k-points, 5 steps): 11 s on 4 vCPUs (AMD EPYC).", "Our DFT code, r²SCAN single point with band energies (5 atoms, 486 k-points, bands at 250 k-points): 13 s on 4 vCPUs (AMD EPYC).", "Our DFT code, r²SCAN single point with density of states (5 atoms, 243 k-points, 1,944-point k-mesh for the density of states): 9 s on 4 vCPUs (AMD EPYC).", "Our DFT code, r²SCAN+SOC single point with density of states (5 atoms, 243 k-points, 1,944-point k-mesh for the density of states): 12 s on 16 vCPUs (AMD EPYC).", "Together these used 40 vCPU-minutes."]}}